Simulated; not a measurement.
{"formula": "AgCuS", "space_group": "Pnma", "property": "orbital make-up of the electronic states", "method": {"name": "r²SCAN, with Löwdin's projections of the states", "program": "our DFT code", "known_error": "In our tests on 61 crystals, our DFT code and VASP agreed within 0.05 eV on a centre and 1 point on a share nine times in ten, but another choice of orbitals often changes a share by 10 to 60% of itself, and typically moves a centre by 0.1 eV, or by 0.3 for an early metal's d and 0.7 for a metal's p."}, "notes": ["Our DFT code projects the states on free atoms' orbitals, made orthogonal by Löwdin's method, and our own script averages over energy, so counts and shares are approximate.", "A shell's centre is the mean energy of the middle 80% of its filled states, over all its element's atoms, and its marks are the means around their 10% and 90% points. Its count includes its share of the bonds, so a formally empty shell has one too.", "Energies are from the valence-band top, and states are counted down to −12 eV, or −17 for S 3p. A shell may have gaps between its marks, so its centre is a mean and needn't be a level. Weight in a distant band can pull a mark far out, and the centre too.", "The shares of the highest filled and the lowest empty state are means over any states that are degenerate with them. Those within 0.3 eV can differ, since a flatter band nearby can outweigh that state.", "The remaining notes are on the crystal's structure and ground state.", "A measured crystal that otherwise matches it is reported with a distortion to a lower symmetry, which the calculated one lacks.", "r²SCAN puts Cu's and Ag's filled d levels too high, so such a compound's gap is typically 0.6 to 1.1 eV too narrow, and can close."], "caution": "Some of these results are doubtful; see the notes after them.", "structure": {"cell": {"a": 8.156, "b": 3.98, "c": 6.577}, "sites": [["Ag", "4c", 0.0127, 0.25, 0.1787], ["Cu", "4c", 0.2401, 0.25, 0.8015], ["S", "4c", 0.2268, 0.25, 0.4519]], "relaxed_in": "r²SCAN", "starting_structure": "a measured one from the Crystallography Open Database"}, "values": {"filled_shells": {"Ag 4d": {"electrons_per_atom": 9.8, "centre_eV": -4.7, "lower_mark_eV": -6.1, "upper_mark_eV": -3.3}, "Cu 3d": {"electrons_per_atom": 9.7, "centre_eV": -2.64, "lower_mark_eV": -4.5, "upper_mark_eV": -1.4}, "S 3p": {"electrons_per_atom": 4.9, "centre_eV": -4.58, "lower_mark_eV": -6.8, "upper_mark_eV": -1.2}}, "shares_within_0.3_eV_of_the_valence_band_top_percent": {"Cu 3d": 46, "S 3p": 44, "Ag 4d": 3, "the rest": 7}, "shares_within_0.3_eV_of_the_conduction_band_bottom_percent": {"S 3p": 19, "Cu 3d": 10, "Ag 4d": 4, "the rest": 67}, "shares_of_the_highest_filled_state_percent": {"S 3p": 48, "Cu 3d": 46, "Ag 4d": 4, "the rest": 2}, "shares_of_the_lowest_empty_state_percent": {"S 3p": 39, "Cu 3d": 26, "Ag 4d": 8, "the rest": 27}}, "ground_state": {"method": "r²SCAN", "program": "our DFT code", "energy_above_hull_meV_per_atom": 17, "magnetic_order": "none"}, "notes_on_the_results": {"notes": ["The rest of the states lies in shells that aren't named, such as most elements' outer s, or in no orbital, as between the atoms. At the conduction-band bottom it is so large that the named shells are a poor description. Most metals' empty p shells aren't projected on, so their neighbours' counts and shares take in part of that weight.", "The remaining notes are on the crystal's structure and ground state.", "The crystal's relaxation began in space group Pmc2_1 with 12 atoms in the primitive cell, and ended within 0.03 Å of the higher symmetry of space group Pnma."]}, "run_times": {"this_property": ["Our DFT code, r²SCAN single point with density of states (12 atoms, 160 k-points, 882-point k-mesh for the density of states): 19 s on 16 vCPUs (AMD EPYC)."]}}